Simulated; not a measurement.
{"formula": "Ca2Au4Zn3", "space_group": "Cmce", "property": "Mössbauer parameters", "of": {"nucleus": "197Au"}, "method": {"name": "r²SCAN", "program": "dft", "known_error": "Those of linear gold(I) were 11 to 38% too small, and those of square-planar gold(III) up to 1.9 mm/s off, most of all where the measured one is near zero."}, "notes": ["Spin–orbit coupling is left out, which can move the gradients at and beside Au. In our tests it moved some heavy elements' by next to nothing, and Bi's in Bi₂Se₃ by over half.", "The line was fitted to shifts from −1.47 to +2.45 mm/s, so one outside that range may be further off."], "structure": {"cell": {"a": 5.77, "b": 15.448, "c": 7.808}, "sites": [["Ca", "8f", 0, 0.1113, 0.4104], ["Au", "8e", 0.25, 0.4445, 0.25], ["Au", "8f", 0, 0.1839, 0.0256], ["Zn", "4a", 0, 0, 0], ["Zn", "8e", 0.25, 0.2725, 0.25]], "relaxed_in": "r²SCAN", "starting_structure": "a calculated one from the Alexandria database"}, "values": {"sites": {"Au1": {"isomer_shift_mm_per_s": null, "quadrupole_splitting_mm_per_s": -1.6, "Vzz_1e21_V_per_m2": -14.7, "asymmetry": 0.42, "Vzz_axis": "at 34° to its shortest bond (to Zn)"}, "Au2": {"isomer_shift_mm_per_s": null, "quadrupole_splitting_mm_per_s": -1.29, "Vzz_1e21_V_per_m2": -11.7, "asymmetry": 0.5, "Vzz_axis": "at 40° to its shortest bond (to Zn)"}}}, "ground_state": {"method": "r²SCAN", "program": "dft", "energy_above_hull_meV_per_atom": 6, "magnetic_order": "none"}, "notes_on_the_results": {"notes": ["The parameters are for atoms at rest. Velocities are for the γ ray of 77.3 keV. The splitting has the sign of eQVzz, for the ground level's tabulated quadrupole moment Q of +547 mb (Stone, IAEA, INDC(NDS)-0833, 2021). A site's number counts its element's sites in the structure's order.", "At Au1 the isomer shift comes out as +4.25 mm/s.", "At Au2 the isomer shift comes out as +4.56 mm/s.", "By Löwdin's projections in the DFT code, Au1's d orbitals hold 9.74 electrons, and dxy + dx²−y² − (dxz + dyz)/2 − dz² is +0.01, with z along the axis of Vzz; Au2's d orbitals hold 9.75 electrons, and dxy + dx²−y² − (dxz + dyz)/2 − dz² is +0.02, with z along the axis of Vzz. These counts move charge from anions to cations, so they compare only between sites with like neighbours, and to about 0.03 electron. A positive imbalance makes Vzz more positive, but uneven p orbitals, which aren't counted, often outweigh it.", "The isomer shift is against a source in Pt, from the density at the nucleus by a straight line that is fitted to the measured shifts of 12 sites. It misses those by nearly a fifth of their range, so the shift isn't given as a value."]}, "run_times": {"this_property": ["r²SCAN single point with electric field gradients (18 atoms, 600 k-points): 3.1 min on 4 vCPUs (Intel Xeon).", "r²SCAN single point with electric field gradients on a coarser k-mesh as a check (18 atoms, 300 k-points): 64 s on 4 vCPUs (Intel Xeon).", "r²SCAN single point (18 atoms, 300 k-points): 32 s on 16 vCPUs (Intel Xeon).", "Together these used 25 vCPU-minutes."]}}